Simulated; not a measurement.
{"formula": "CsRbAg2I4", "space_group": "I222", "property": "orbital make-up of the electronic states", "method": {"name": "r²SCAN+rVV10, with Löwdin's projections of the states", "program": "our DFT code", "known_error": "In our tests on 61 crystals, our DFT code and VASP agreed within 0.05 eV on a centre and 1 point on a share nine times in ten, but another choice of orbitals often changes a share by 10 to 60% of itself, and typically moves a centre by 0.1 eV, or by 0.3 for an early metal's d and 0.7 for a metal's p."}, "notes": ["Our DFT code projects the states on free atoms' orbitals, made orthogonal by Löwdin's method, and our own script averages over energy, so counts and shares are approximate.", "A shell's centre is the mean energy of the middle 80% of its filled states, over all its element's atoms, and its marks are the means around their 10% and 90% points. Its count includes its share of the bonds, so a formally empty shell has one too.", "Energies are from the valence-band top, and states are counted down to −12 eV, or −17 for Cs 5p, Rb 4p and I 5p. A shell may have gaps between its marks, so its centre is a mean and needn't be a level. Weight in a distant band can pull a mark far out, and the centre too.", "The shares of the highest filled and the lowest empty state are means over any states that are degenerate with them. Those within 0.3 eV can differ, since a flatter band nearby can outweigh that state.", "The empty d shell of Cs isn't projected on, so the other atoms' shares take in part of that weight.", "These states are calculated without spin–orbit coupling, which would split Cs 5p, I 5p and Rb 4p.", "The remaining notes are on the crystal's structure and ground state.", "r²SCAN+rVV10 puts Cu's and Ag's filled d levels too high, so such a compound's gap is typically 1 to 2 eV too narrow, and can close."], "caution": "Some of these results are doubtful; see the notes after them.", "values": {"filled_shells": {"Cs 5p": {"electrons_per_atom": 6.0, "centre_eV": -7.44, "lower_mark_eV": -7.5, "upper_mark_eV": -7.4}, "Rb 4p": {"electrons_per_atom": 6.0, "centre_eV": -10.26, "lower_mark_eV": -10.3, "upper_mark_eV": -10.2}, "Ag 4d": {"electrons_per_atom": 9.9, "centre_eV": -2.93, "lower_mark_eV": -3.8, "upper_mark_eV": -1.5}, "I 5p": {"electrons_per_atom": 5.6, "centre_eV": -1.42, "lower_mark_eV": -3.3, "upper_mark_eV": -0.5}}, "shares_within_0.3_eV_of_the_valence_band_top_percent": {"I 5p": 62, "Ag 4d": 26, "the rest": 11}, "shares_within_0.3_eV_of_the_conduction_band_bottom_percent": {"I 5p": 30, "Ag 4d": 6, "the rest": 64}, "shares_of_the_highest_filled_state_percent": {"I 5p": 56, "Ag 4d": 29, "the rest": 15}, "shares_of_the_lowest_empty_state_percent": {"I 5p": 32, "Ag 4d": 9, "the rest": 59}}, "structure": {"cell": {"a": 8.647, "b": 8.768, "c": 8.808}, "sites": [["Cs", "2a", 0, 0, 0], ["Rb", "2c", 0, 0, 0.5], ["Ag", "4j", 0, 0.5, 0.1693], ["I", "8k", 0.2167, 0.2928, 0.7762]], "relaxed_in": "r²SCAN+rVV10", "starting_structure": "a calculated one from the Alexandria database"}, "ground_state": {"method": "r²SCAN+rVV10", "program": "our DFT code", "energy_above_hull_meV_per_atom": 65, "magnetic_order": "none"}, "notes_on_the_results": {"notes": ["The highest energy at which Cs 5p holds most of the states is −7.32 eV, and the next band begins 3.15 eV above that. The highest energy at which Rb 4p holds most of the states is −10.17 eV, and the next band begins 2.60 eV above that.", "The rest of the states lies in shells that aren't named, such as most elements' outer s, or in no orbital, as between the atoms. At the conduction-band bottom it is so large that the named shells are a poor description. Most metals' empty p shells aren't projected on, so their neighbours' counts and shares take in part of that weight."]}, "run_times": {"this_property": ["Our DFT code, r²SCAN+rVV10 single point with density of states (8 atoms, 4×4×4 k-mesh, 9×9×9 k-mesh for the density of states): 52 s on 16 vCPUs (Intel Xeon)."]}}